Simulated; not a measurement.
{"series": "Permittivity and gap: anatase TiO₂ with 1 Hf for Ti in 8 formula units, as a (hkl) film at 0% biaxial strain", "what_changes": "the film's plane", "about": "These values are gathered from the members' own records, and the series may have further members that aren't given here. A pair of members is compared in the methods that have both. The methods disagree on it if two put it in opposite orders, each by more than any stated margin, and it's otherwise too close to tell if one is within that margin. Signs are counted likewise. A percentage is null where the mean size is within the margin. Agreement between methods doesn't show that they're right.", "quantities": [{"quantity": "1000 over the static permittivity normal to the film", "methods_and_checks": ["DFT in VASP at 0 K, in small ordered cells, from structures that the learned potential PET-MAD proposed. Each functional has its own relaxations. A ferroelectric cell's permittivity is that of one frozen domain. So a dopant or strain that makes it more polar can lower it here, and yet raise it at room temperature, by bringing the Curie point nearer. No such permittivity has a check against measurements. Of the checks against measurements that bear on such cells, r²SCAN+rVV10 passed 1 and missed 4, as the members' records say. It missed the check of changes with doping and alloying. A doped cell is one arrangement in one shape of cell, either of which can decide the sign of a change."], "members": [{"member": "(001)", "r²SCAN+rVV10": 39.8, "PBEsol": 37.6, "LDA": 40.6}, {"member": "(101)", "r²SCAN+rVV10": 15.4, "PBEsol": 12.9, "LDA": 18.0}], "agreement": {"margin": 0.5, "all methods": {"on_each_member's_sign": {"agree": 2, "disagree": 0}, "on_each_pair's_order": {"agree": 1, "disagree": 0}}, "PBEsol against r²SCAN+rVV10": {"on_each_member's_sign": {"agree": 2, "disagree": 0}, "on_each_pair's_order": {"agree": 1, "disagree": 0}, "mean_difference": -2.35, "mean_absolute_difference_as_percent_of_the_mean_size": 8.5, "mean_absolute_difference_in_changes_between_members_as_percent_of_their_mean_size": 1.2}, "LDA against r²SCAN+rVV10": {"on_each_member's_sign": {"agree": 2, "disagree": 0}, "on_each_pair's_order": {"agree": 1, "disagree": 0}, "mean_difference": 1.7, "mean_absolute_difference_as_percent_of_the_mean_size": 6.2, "mean_absolute_difference_in_changes_between_members_as_percent_of_their_mean_size": 7.4}}}, {"quantity": "1000 over the mean static permittivity", "methods_and_checks": ["DFT in VASP at 0 K, in small ordered cells, from structures that the learned potential PET-MAD proposed. Each functional has its own relaxations. A ferroelectric cell's permittivity is that of one frozen domain. So a dopant or strain that makes it more polar can lower it here, and yet raise it at room temperature, by bringing the Curie point nearer. No such permittivity has a check against measurements. Of the checks against measurements that bear on such cells, r²SCAN+rVV10 passed 1 and missed 4, as the members' records say. It missed the check of changes with doping and alloying. A doped cell is one arrangement in one shape of cell, either of which can decide the sign of a change."], "members": [{"member": "(001)", "r²SCAN+rVV10": 17.9, "PBEsol": 15.2, "LDA": 20.6}, {"member": "(101)", "r²SCAN+rVV10": 17.9, "PBEsol": 15.2, "LDA": 20.6}], "agreement": {"margin": 0.4, "all methods": {"on_each_member's_sign": {"agree": 2, "disagree": 0}, "on_each_pair's_order": {"agree": 0, "disagree": 0, "too_close_to_tell": 1}}, "PBEsol against r²SCAN+rVV10": {"on_each_member's_sign": {"agree": 2, "disagree": 0}, "on_each_pair's_order": {"agree": 0, "disagree": 0, "too_close_to_tell": 1}, "mean_difference": -2.7, "mean_absolute_difference_as_percent_of_the_mean_size": 15.1, "mean_absolute_difference_in_changes_between_members_as_percent_of_their_mean_size": null}, "LDA against r²SCAN+rVV10": {"on_each_member's_sign": {"agree": 2, "disagree": 0}, "on_each_pair's_order": {"agree": 0, "disagree": 0, "too_close_to_tell": 1}, "mean_difference": 2.7, "mean_absolute_difference_as_percent_of_the_mean_size": 15.1, "mean_absolute_difference_in_changes_between_members_as_percent_of_their_mean_size": null}}}, {"quantity": "the permittivity between fields of ±1 MV/cm normal to the film", "methods_and_checks": ["DFT in VASP at 0 K, in small ordered cells, from structures that the learned potential PET-MAD proposed. Each functional has its own relaxations. Of the checks against measurements that bear on such cells, r²SCAN+rVV10 passed none and missed 1, as the members' records say. A doped cell is one arrangement in one shape of cell, either of which can decide the sign of a change."], "members": [{"member": "(001)", "r²SCAN+rVV10": 25.2, "PBEsol": 26.7, "LDA": 24.6}, {"member": "(101)", "r²SCAN+rVV10": 62.4, "PBEsol": 70.7, "LDA": 54.7}], "agreement": {"margin": 1.6, "all methods": {"on_each_member's_sign": {"agree": 2, "disagree": 0}, "on_each_pair's_order": {"agree": 1, "disagree": 0}}, "PBEsol against r²SCAN+rVV10": {"on_each_member's_sign": {"agree": 2, "disagree": 0}, "on_each_pair's_order": {"agree": 1, "disagree": 0}, "mean_difference": 4.9, "mean_absolute_difference_as_percent_of_the_mean_size": 11.2, "mean_absolute_difference_in_changes_between_members_as_percent_of_their_mean_size": 18.3}, "LDA against r²SCAN+rVV10": {"on_each_member's_sign": {"agree": 2, "disagree": 0}, "on_each_pair's_order": {"agree": 1, "disagree": 0}, "mean_difference": -4.15, "mean_absolute_difference_as_percent_of_the_mean_size": 9.5, "mean_absolute_difference_in_changes_between_members_as_percent_of_their_mean_size": 19.1}}}, {"quantity": "the gap, in eV", "methods_and_checks": ["DFT in VASP at 0 K, in small ordered cells, from structures that the learned potential PET-MAD proposed. Each functional has its own relaxations, but for the hybrids and any G₀W₀, which are on the r²SCAN+rVV10 structures. Of the checks against measurements that bear on such cells, HSE06 passed 1 and missed none, as the members' records say. A doped cell is one arrangement in one shape of cell, either of which can decide the sign of a change."], "members": [{"member": "(001)", "r²SCAN+rVV10": 2.54, "PBEsol": 2.15, "LDA": 2.12, "HSE06": 3.69, "dielectric-dependent hybrid": 3.58}, {"member": "(101)", "r²SCAN+rVV10": 2.54, "PBEsol": 2.15, "LDA": 2.12, "HSE06": 3.69, "dielectric-dependent hybrid": 3.58}], "agreement": {"margin": 0.02, "all methods": {"on_each_member's_sign": {"agree": 2, "disagree": 0}, "on_each_pair's_order": {"agree": 0, "disagree": 0, "too_close_to_tell": 1}}, "PBEsol against r²SCAN+rVV10": {"on_each_member's_sign": {"agree": 2, "disagree": 0}, "on_each_pair's_order": {"agree": 0, "disagree": 0, "too_close_to_tell": 1}, "mean_difference": -0.39, "mean_absolute_difference_as_percent_of_the_mean_size": 15.4, "mean_absolute_difference_in_changes_between_members_as_percent_of_their_mean_size": null}, "LDA against r²SCAN+rVV10": {"on_each_member's_sign": {"agree": 2, "disagree": 0}, "on_each_pair's_order": {"agree": 0, "disagree": 0, "too_close_to_tell": 1}, "mean_difference": -0.42, "mean_absolute_difference_as_percent_of_the_mean_size": 16.5, "mean_absolute_difference_in_changes_between_members_as_percent_of_their_mean_size": null}, "HSE06 against r²SCAN+rVV10": {"on_each_member's_sign": {"agree": 2, "disagree": 0}, "on_each_pair's_order": {"agree": 0, "disagree": 0, "too_close_to_tell": 1}, "mean_difference": 1.15, "mean_absolute_difference_as_percent_of_the_mean_size": 45.3, "mean_absolute_difference_in_changes_between_members_as_percent_of_their_mean_size": null}, "dielectric-dependent hybrid against r²SCAN+rVV10": {"on_each_member's_sign": {"agree": 2, "disagree": 0}, "on_each_pair's_order": {"agree": 0, "disagree": 0, "too_close_to_tell": 1}, "mean_difference": 1.04, "mean_absolute_difference_as_percent_of_the_mean_size": 40.9, "mean_absolute_difference_in_changes_between_members_as_percent_of_their_mean_size": null}}}]}